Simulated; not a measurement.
{"formula": "Pb(AsF6)F", "space_group": "P-1", "property": "refractive index and optical absorption", "method": {"name": "r²SCAN+rVV10 by independent particles, moved to HSE06's gap, without excitons, local fields, phonons or spin–orbit coupling", "program": "dft", "known_error": "In our tests on 54 crystals with direct gaps over 1.2 eV, it missed the refractive index measured below the gap by 3% on average, while Abbe numbers were about a quarter too high, and absorption near the edge was often only half the measured."}, "notes": ["Local fields would lower the index and the absorption most for light polarised perpendicular to its chains. If p, d or f levels of Pb form a band edge, spin–orbit coupling mixes them, which can brighten a weak or forbidden transition, though not one that parity forbids, and can shrink the spread between polarisations.", "The onsets share the error of HSE06's gap. In our tests on ten halides of Tl or Pb, HSE06 without spin–orbit coupling missed the measured gap by 0.3 eV on average, either way.", "In our tests on five halides of Tl or Pb, HSE06's gap with the coupling was 0.4 to 1.0 eV narrower than the measured one.", "Coordinates of k are in the reciprocal axes of the conventional cell.", "The remaining notes are on the crystal's structure and ground state.", "Without spin–orbit coupling, the gap in r²SCAN+rVV10 of a halide of Tl or Pb is typically about 10% too narrow.", "With spin–orbit coupling a gap in r²SCAN+rVV10 is usually too narrow, so it needn't be nearer the real one than the gap without."], "caution": "Some of these results are doubtful; see the notes after them.", "structure": {"cell": {"a": 4.608, "b": 7.194, "c": 7.355, "alpha": 106.36, "beta": 101.82, "gamma": 90.48}, "sites": [["Pb", "2i", 0.1753, 0.3466, 0.2914], ["As", "2i", 0.3508, 0.1868, 0.7858], ["F", "2i", 0.0702, 0.063, 0.8395], ["F", "2i", 0.1261, 0.185, 0.563], ["F", "2i", 0.2106, 0.4062, 0.8941], ["F", "2i", 0.2807, 0.5753, 0.5892], ["F", "2i", 0.3684, 0.6877, 0.2668], ["F", "2i", 0.4266, 0.8002, 0.9886], ["F", "2i", 0.4831, 0.9678, 0.6798]], "relaxed_in": "r²SCAN+rVV10", "starting_structure": "a measured one from the Crystallography Open Database"}, "values": {"refractive_index_at_long_wavelengths": 1.63, "electronic_permittivity": 2.64, "refractive_index_at_589_nm": 1.64, "refractive_index_at_589_nm_by_polarisation": {"at 24° from b": 1.63, "at 56° from c": 1.65, "at 27° from a": 1.65}, "birefringence_at_long_wavelengths": 0.026, "birefringence_at_589_nm": 0.027, "abbe_number": 56, "onset_of_direct_absorption_at_1_per_μm_eV": 6.38, "onset_above_band_gap_eV": 0.35, "onset_of_direct_absorption_at_10_per_μm_eV": 6.85, "direct_absorption_at_589_nm_per_μm": 0, "efficiency_of_an_ideal_solar_cell_0.5_μm_thick_by_direct_absorption_percent": 0.0}, "ground_state": {"method": "r²SCAN+rVV10", "program": "dft", "energy_above_hull_meV_per_atom": 0, "magnetic_order": "none"}, "notes_on_the_results": {"notes": ["Every transition is moved up by 1.02 eV, which makes the least direct gap 6.07 eV, as in HSE06. The band gap in HSE06 is 6.03 eV, and without phonons nothing is absorbed between the two.", "The transition across r²SCAN+rVV10's least direct gap, at the zone-boundary point k = (0, 0.5, −0.5), is forbidden or nearly so: its Kane energy 2|p|²/m is under 0.01 eV. The first transition at that point whose mean Kane energy is 1 eV or more lies 0.61 eV higher.", "Direct absorption that is under 1 per μm, but can still matter in a thick piece, begins at the least direct gap of 6.07 eV.", "Some polarisation reaches 1 per μm at 6.21 eV, and at 6.75 eV all of them do, a spread of 0.54 eV. The first polarisation lies nearly perpendicular to the ab plane and the last at 17° from a, 82° apart.", "Up to 13 eV, the mean ε₂, smoothed, has peaks of 1.3 at 7.0 eV, 4.6 at 8.2 eV, 3.8 at 9.8 eV and 1.7 at 11.2 eV.", "Spin–orbit coupling, which is left out, narrows the least direct gap by 0.16 eV, and may move the onsets by as much."]}, "run_times": {"this_property": ["HSE06 single point with band energies (18 atoms, 24 k-points, bands at 5 k-points): 22 s on 16 vCPUs (AMD EPYC).", "r²SCAN+rVV10 single point with independent-particle optics, 2 runs (18 atoms, 72 k-points): 13 s (1 k-point for the optics, 33 empty bands) and 2.9 min (51 empty bands) on 16 vCPUs (AMD EPYC).", "Together these used 56 vCPU-minutes."]}}